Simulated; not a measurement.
{"formula": "V2O5", "space_group": "Cc", "property": "infrared spectrum", "method": {"name": "r²SCAN, from the harmonic vibrations at Γ and the Born charges", "program": "dft", "known_error": "In our tests of r²SCAN on 200 measured infrared and Raman lines of 41 crystals, half of the frequencies were within 1.6% and nine in ten within 7%, soft ones worst, but no intensity was compared with a measurement."}, "notes": ["By symmetry, the optical modes are 19A′ + 20A″, seen in both Raman and infrared spectra.", "Only a few kinds of bond are examined in naming a mode's motion, so it may also stretch others.", "The lines are at their harmonic, transverse frequencies. Stability away from Γ wasn't calculated. Intensities are areas, averaged over directions and for a mole of the formula as it's written. A relative one has the largest as 100. Brackets give the direction of the field that is absorbed. Only the main shares of the kinetic energy are given.", "The remaining notes are on the crystal's structure and ground state.", "The gap in r²SCAN is typically 20 to 30% too narrow, by our tests."], "caution": "The crystal's structure or ground state is in some doubt; see the notes after the results.", "structure": {"cell": {"a": 7.603, "b": 7.31, "c": 7.568, "beta": 116.41}, "sites": [["V", "4a", 0, 0.1266, 0], ["V", "4a", 0.2024, 0.2708, 0.7061], ["O", "4a", 0.1191, 0.2632, 0.9038], ["O", "4a", 0.1623, -0.0197, 0.1732], ["O", "4a", 0.3306, 0.5039, 0.3222], ["O", "4a", 0.3906, 0.245, 0.6119], ["O", "4a", 0.5167, 0.1575, 0.0203]], "relaxed_in": "r²SCAN", "starting_structure": "a calculated one from the Open Quantum Materials Database"}, "values": {"infrared_active_lines": 39, "strongest_line_cm-1": 729, "its_intensity_km_per_mol": 2328, "total_intensity_km_per_mol": 15052, "highest_polar_longitudinal_frequency_cm-1": 1082, "lines": [{"frequency_cm-1": 77, "symmetry": "A″ (∥ b)", "relative_intensity": 0, "raman_active": true, "kinetic_energy": "O 79%, V 21%"}, {"frequency_cm-1": 98, "symmetry": "A″ (∥ b)", "relative_intensity": 0, "raman_active": true, "kinetic_energy": "O 72%, V 28%"}, {"frequency_cm-1": 116, "symmetry": "A′ (⊥ b)", "relative_intensity": 4, "raman_active": true, "kinetic_energy": "O 53%, V 47%"}, {"frequency_cm-1": 117, "symmetry": "A″ (∥ b)", "relative_intensity": 1, "raman_active": true, "kinetic_energy": "O 62%, V 38%"}, {"frequency_cm-1": 138, "symmetry": "A″ (∥ b)", "relative_intensity": 0, "raman_active": true, "kinetic_energy": "O 78%, V 22%"}, {"frequency_cm-1": 144, "symmetry": "A′ (⊥ b)", "relative_intensity": 0, "raman_active": true, "kinetic_energy": "O 94%"}, {"frequency_cm-1": 173, "symmetry": "A′ (⊥ b)", "relative_intensity": 11, "raman_active": true, "kinetic_energy": "O 73%, V 27%"}, {"frequency_cm-1": 191, "symmetry": "A″ (∥ b)", "relative_intensity": 0, "raman_active": true, "kinetic_energy": "O 72%, V 28%"}, {"frequency_cm-1": 194, "symmetry": "A′ (⊥ b)", "relative_intensity": 11, "raman_active": true, "kinetic_energy": "O 66%, V 34%"}, {"frequency_cm-1": 228, "symmetry": "A′ (⊥ b)", "relative_intensity": 3, "raman_active": true, "kinetic_energy": "O 78%, V 22%"}, {"frequency_cm-1": 231, "symmetry": "A″ (∥ b)", "relative_intensity": 42, "raman_active": true, "kinetic_energy": "O 51%, V 49%"}, {"frequency_cm-1": 257, "symmetry": "A′ (⊥ b)", "relative_intensity": 10, "raman_active": true, "kinetic_energy": "O 79%, V 21%"}, {"frequency_cm-1": 259, "symmetry": "A″ (∥ b)", "relative_intensity": 1, "raman_active": true, "kinetic_energy": "O 72%, V 28%"}, {"frequency_cm-1": 271, "symmetry": "A′ (⊥ b)", "relative_intensity": 36, "raman_active": true, "kinetic_energy": "O 59%, V 41%"}, {"frequency_cm-1": 273, "symmetry": "A″ (∥ b)", "relative_intensity": 2, "raman_active": true, "kinetic_energy": "O 82%, V 18%"}, {"frequency_cm-1": 300, "symmetry": "A′ (⊥ b)", "relative_intensity": 3, "raman_active": true, "kinetic_energy": "O 65%, V 35%"}, {"frequency_cm-1": 329, "symmetry": "A′ (⊥ b)", "relative_intensity": 49, "raman_active": true, "kinetic_energy": "O 68%, V 32%"}, {"frequency_cm-1": 334, "symmetry": "A″ (∥ b)", "relative_intensity": 23, "raman_active": true, "kinetic_energy": "O 79%, V 21%"}, {"frequency_cm-1": 338, "symmetry": "A″ (∥ b)", "relative_intensity": 0, "raman_active": true, "kinetic_energy": "O 76%, V 24%"}, {"frequency_cm-1": 353, "symmetry": "A′ (⊥ b)", "relative_intensity": 6, "raman_active": true, "kinetic_energy": "O 86%"}, {"frequency_cm-1": 370, "symmetry": "A″ (∥ b)", "relative_intensity": 0, "raman_active": true, "kinetic_energy": "O 81%, V 19%"}, {"frequency_cm-1": 377, "symmetry": "A′ (⊥ b)", "relative_intensity": 2, "raman_active": true, "kinetic_energy": "O 92%"}, {"frequency_cm-1": 406, "symmetry": "A′ (⊥ b)", "relative_intensity": 75, "raman_active": true, "kinetic_energy": "O 69%, V 31%", "motion": "stretches V–O"}, {"frequency_cm-1": 408, "symmetry": "A″ (∥ b)", "relative_intensity": 27, "raman_active": true, "kinetic_energy": "O 67%, V 33%"}, {"frequency_cm-1": 416, "symmetry": "A′ (⊥ b)", "relative_intensity": 15, "raman_active": true, "kinetic_energy": "O 89%", "motion": "stretches V–O"}, {"frequency_cm-1": 423, "symmetry": "A″ (∥ b)", "relative_intensity": 3, "raman_active": true, "kinetic_energy": "O 95%"}, {"frequency_cm-1": 451, "symmetry": "A′ (⊥ b)", "relative_intensity": 4, "raman_active": true, "kinetic_energy": "O 86%"}, {"frequency_cm-1": 477, "symmetry": "A″ (∥ b)", "relative_intensity": 10, "raman_active": true, "kinetic_energy": "O 67%, V 33%", "motion": "stretches V–O"}, {"frequency_cm-1": 496, "symmetry": "A″ (∥ b)", "relative_intensity": 2, "raman_active": true, "kinetic_energy": "O 62%, V 38%"}, {"frequency_cm-1": 676, "symmetry": "A″ (∥ b)", "relative_intensity": 12, "raman_active": true, "kinetic_energy": "O 60%, V 40%", "motion": "stretches V–O"}, {"frequency_cm-1": 688, "symmetry": "A′ (⊥ b)", "relative_intensity": 17, "raman_active": true, "kinetic_energy": "O 59%, V 41%", "motion": "stretches V–O"}, {"frequency_cm-1": 729, "symmetry": "A′ (⊥ b)", "relative_intensity": 100, "raman_active": true, "kinetic_energy": "O 56%, V 44%", "motion": "stretches V–O"}, {"frequency_cm-1": 730, "symmetry": "A″ (∥ b)", "relative_intensity": 75, "raman_active": true, "kinetic_energy": "O 56%, V 44%", "motion": "stretches V–O"}, {"frequency_cm-1": 753, "symmetry": "A′ (⊥ b)", "relative_intensity": 72, "raman_active": true, "kinetic_energy": "O 64%, V 36%", "motion": "stretches V–O"}, {"frequency_cm-1": 913, "symmetry": "A″ (∥ b)", "relative_intensity": 5, "raman_active": true, "kinetic_energy": "O 84%, V 16%", "motion": "stretches V–O"}, {"frequency_cm-1": 951, "symmetry": "A″ (∥ b)", "relative_intensity": 3, "raman_active": true, "kinetic_energy": "O 86%", "motion": "stretches V–O"}, {"frequency_cm-1": 961, "symmetry": "A′ (⊥ b)", "relative_intensity": 6, "raman_active": true, "kinetic_energy": "O 97%", "motion": "stretches V–O"}, {"frequency_cm-1": 1019, "symmetry": "A′ (⊥ b)", "relative_intensity": 16, "raman_active": true, "kinetic_energy": "O 79%, V 21%", "motion": "stretches V–O"}, {"frequency_cm-1": 1080, "symmetry": "A″ (∥ b)", "relative_intensity": 0, "raman_active": true, "kinetic_energy": "O 76%, V 24%", "motion": "stretches V–O"}]}, "ground_state": {"method": "r²SCAN", "program": "dft", "energy_above_hull_meV_per_atom": 15, "magnetic_order": "none"}, "notes_on_the_results": {"notes": ["The Born charges, as means over directions and each element's atoms, are 5.89 for V and −2.36 for O. A line's dipole needn't follow from the mean Born charges, since their principal values run from 3.02 to 9.16 for V and from −6.98 to −0.52 for O.", "The remaining notes are on the crystal's structure and ground state.", "The crystal lies 15 meV per atom above another structure of this formula, one from our own calculations in space group P4/n."]}, "run_times": {"this_property": ["r²SCAN DFPT Γ-point phonons, permittivity and Born charges with their ground state (14 atoms, 100 k-points, further k-points of its own for the field's response): 50 s on 16 vCPUs (AMD EPYC)."]}}